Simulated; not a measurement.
{"material": "amorphous AlTaO₄ on Si₃Ge", "family": "amorphous insulators on silicon, germanium and other cubic channels", "design": {"channel": "Si3Ge", "host": "Al", "guest": "Ta", "share": 0.5, "nitrogen": 0}, "what": "band alignment of amorphous AlTaO₄ and Si₃Ge(001), as the mean of 10 stacks", "method": "A stack is periodic, with two abrupt interfaces on Si₃Ge(001), and has no native oxide, interlayer, hydrogen or fixed charge. The insulator has just enough extra anions to take the electrons of the faces' cut bonds. The channel is an unstrained, ordered cell of eight atoms, and not a random alloy. The insulator was melted and quenched between the faces by the learned potential PET-MAD, with every mass set to 25 u, under restraints that keep the channel whole, its back bonds free of anions, the anions apart and the film unpolarised. Then r²SCAN relaxed it for up to about eight steps at one k-point, with the channel's inner planes held, and lined up the two sides by the potentials at their atoms. The insulator's edges are medians over 6 cells of the glass alone, which PET-MAD quenched and r²SCAN relaxed. They are from PBE0 with 1/ε∞ of exact exchange, in one snapshot of PET-MAD's zero-point and 300 K vibrations. The channel's edges are HSE06's at r²SCAN's lattice, with the valence edge raised as spin–orbit coupling raises r²SCAN's. The code is our DFT code, but for the channel's lattice and spin–orbit shift and the glass's ε∞, which are VASP's. The optical permittivity is from r²SCAN in VASP.", "check_against_measurements": {"summary": "This method failed its check, against internal photoemission from one group on 12 channels and photoemission from seven groups on silicon. Between channels, a change in the insulator's conduction edge over the channel's valence edge was 0.68 eV off (root mean square), where 0.5 was allowed and predicting no change gives 0.70. A change of insulator was 0.69 eV off for electrons, against 0.64, and 0.87 for holes, against 0.92. Without silica, both were about twice as far off as predicting no change. Against internal photoemission, the conduction edges of insulators other than silica lay 0.5 eV too low on silicon, on average, and 0.5 eV too high on germanium. Barriers for holes were 0.7 eV too high on average, and Al₂O₃'s and HfO₂'s on silicon 0.9 to 2.3 eV too high. Nine of the alloy channels weren't compared, SiGe among them. The channel's gap, which the barrier for electrons subtracts, is unchecked, as are the density, the permittivity and the bonds.", "properties": {}}, "caveats": ["The potential feels no long-range field, and it sets where the ions near the interface end up, and so the interface's dipole. Melting eight pairs again in r²SCAN moved their mean barriers by up to 0.7 eV, and the standard errors leave that out.", "A stack has a gap if r²SCAN gives it over 0.3 eV at its one k-point. The others are averaged in, and the mean is unsound if they are the majority.", "By our own rule, a cell is partly crystallised if its cations' strongest Bragg peak is over half a perfect crystal's. Glassy ones have 0.15 to 0.4 of it, and some lie between.", "The hybrid's gaps of these glasses can miss those of real films by about 2 eV either way. Silica's is 9.9 eV against a measured 8.9 (Afanas'ev and Stesmans, 2000)."], "against_photoemission": "This very pair wasn't compared. In the check's Al₂O₃ on Si, the insulator's conduction edge over the channel's valence edge is 1.37 eV below the median of 4 series of measurements (whose values span 0.6 eV), and the barrier for holes is 1.87 eV above the median of 6 series of measurements (whose values span 1.0 eV). In the check's Al₂Hf₂O₇ on Si, the insulator's conduction edge over the channel's valence edge is 0.76 eV below one group's measured value, and the barrier for holes is 1.77 eV above one group's measured value. In the check's AlLaO₃ on Si, the insulator's conduction edge over the channel's valence edge is within 0.1 eV of one group's measured value, and the barrier for holes is 0.36 eV above what follows from that group's gap of the insulator. In the check's Ta₂O₅ on Si, the barrier for holes is 0.53 eV above one group's measured value. This design may miss by another amount.", "percent_of_stacks_with_a_gap": 90.0, "channel_gap_ev": 0.915, "values": {"electron_barrier_ev": 1.028, "hole_barrier_ev": 4.418, "insulator_gap_ev": 6.361, "density_g_cm3": 5.26, "optical_permittivity": 3.216}, "standard_errors_of_sampling": {"electron_barrier_ev": 0.2, "hole_barrier_ev": 0.17, "insulator_gap_ev": 0.176, "density_g_cm3": 0.087, "optical_permittivity": 0.061}, "standard_deviation_between_stacks_ev": 0.5, "with_the_glass_edges_from": {"r2scan": {"electron_barrier_ev": 0.239, "hole_barrier_ev": 3.026}, "hse06": {"electron_barrier_ev": 0.621, "hole_barrier_ev": 3.797}, "dielectric_dependent_pbe0_at_rest": {"electron_barrier_ev": 1.172, "hole_barrier_ev": 4.59}}, "partly_crystallised_but_counted_with_the_rest": {"stacks": "0 of 10", "cells_of_the_glass": "0 of 6"}, "definitions": "The barrier for holes is the channel's valence edge less the insulator's, and that for electrons is the insulator's conduction edge less the channel's. By our own rule, the glass's valence edge passes over one filled level for every 20 anions, which in oxides usually puts it 0.2 to 0.7 eV under the highest, and with nitrogen can put it further. Its conduction edge passes over up to as many empty levels that are spread over fewer than ten atoms.", "run_times": ["r²SCAN and HSE06 on the channel's crystal in our DFT code (8 atoms): 120 s on 16 vCPUs (Intel Xeon).", "melt, quench and vibrations of the glass with PET-MAD, 6 runs (108 atoms): 1,697 to 1,790 s each on 4 vCPUs (AMD EPYC).", "r²SCAN relaxation of the glass in our DFT code, 6 runs (108 atoms): 125 to 575 s each on 16 vCPUs (AMD EPYC).", "levels of the glass in our DFT code, once with HSE06 and twice with dielectric-dependent PBE0, 6 runs (108 atoms): 189 to 618 s each on 16 vCPUs (AMD EPYC, Intel Xeon).", "melt and quench of the insulator on the channel with PET-MAD, 10 runs (224 atoms): 585 to 1,493 s each on 16 vCPUs (AMD EPYC, Intel Xeon).", "r²SCAN relaxation of the stack in our DFT code, 10 runs (224 atoms): 137 to 321 s each on 16 vCPUs (AMD EPYC, Intel Xeon)."]}